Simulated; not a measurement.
{"formula": "ZrRuIrGa", "space_group": "F-43m", "property": "surface energy and work function", "of": {"face": "(1 1 1)", "terminations": ["Zr, with Ir at 0.91 Å beneath it as cut", "Ru, with Ga at 0.91 Å beneath it as cut"]}, "method": {"name": "r²SCAN on a slab", "program": "dft", "known_error": "In our r²SCAN tests, work functions were 0.2 eV too low on average and up to 0.7 (37 faces of 16 crystals), and five elements' mean surface energies within 21% of measurement; compounds' are untested."}, "notes": ["The surface stress is rough: in our test on one face of a metal, it went from 0.8 to 1.9 N/m with the mesh and the thickness.", "The cut breaks 17.5 Ru–Ir (3.14 Å), 17.5 Zr–Ga (3.14 Å), 17.5 Zr–Ru (2.72 Å), 5.8 Ir–Ga (2.72 Å), 5.8 Ru–Ga (2.72 Å) and 5.8 Zr–Ir (2.72 Å) bonds per nm², for the two new faces together.", "The slab's two sides differ, so its energy and stress are their means, and any pair of numbers is in the order of the terminations.", "The slab is bare and stoichiometric. A learned potential (PET-OMat) chose its cut and starting positions, from which r²SCAN relaxed it, with its middle held. A reconstruction may have been missed, and no other thickness was tried.", "The values leave out spin–orbit coupling."], "caution": "The crystal's structure or ground state is in some doubt; see the notes after the results.", "values": {"mean_surface_energy_J_per_m2": 2.58, "work_function_eV": [2.94, 4.47], "mean_tensile_surface_stress_averaged_over_directions_N_per_m": 3.3, "outer_atoms_move_out_from_slab_middle_A": [{"Zr": -0.08}, {"Ru": -0.26}]}, "structure": {"cell": {"a": 6.285}, "sites": [["Zr", "4a", 0, 0, 0], ["Ru", "4c", 0.25, 0.25, 0.25], ["Ir", "4d", 0.75, 0.75, 0.75], ["Ga", "4b", 0.5, 0.5, 0.5]], "relaxed_in": "r²SCAN", "starting_structure": "a calculated one from the Open Quantum Materials Database", "slab": {"atoms": 16, "thickness_A": 14.5, "surface_cell": {"a": 4.44, "b": 4.44, "gamma": 120.0}}}, "ground_state": {"method": "r²SCAN", "program": "dft", "energy_above_hull_meV_per_atom": 0, "magnetic_order": "none"}, "notes_on_the_results": {"notes": ["Another cut of this face gives 2.64 J/m², as the mean of its two sides.", "The remaining notes are on the crystal's structure and ground state.", "The ground state's bands, in r²SCAN, touch or overlap only slightly, and that functional can close a real gap."]}, "run_times": {"this_property": ["The learned potential PET-OMat, first guess at the structure, which DFT may not use (4 atoms): 8 s on 4 vCPUs (AMD EPYC).", "The learned potential PET-OMat, screening and relaxations of candidate slabs, 3 runs (at most 112 atoms): from 24 s (1 face) to 60 s (8 faces) on 16 vCPUs (AMD EPYC), summing to 1.8 min.", "r²SCAN relaxation in a fixed cell, 5 runs (cell with vacuum): from 17 s (16 atoms, 81 k-points, 5 steps) to 96 s (32 atoms, 45 k-points, 7 steps) on 16 vCPUs (AMD EPYC), summing to 4.3 min.", "r²SCAN single point, 6 runs: from 12 s (16 atoms, 169 k-points, cell with vacuum) to 82 s (32 atoms, 104 k-points, cell with vacuum) on 16 vCPUs (AMD EPYC), summing to 4.0 min.", "r²SCAN single point, 4 runs: from 47 s (4 atoms, 3,042 k-points) to 89 s (4 atoms, 3,510 k-points) on 4 vCPUs (AMD EPYC), summing to 4.3 min.", "Together these used 3.0 vCPU-hours.", "These runs were for 5 cuts of its faces together."]}}